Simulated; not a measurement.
{"formula": "Sc2Rh2Ga3", "space_group": "C2/m", "property": "surface energy and work function", "of": {"face": "(0 1 0)", "termination": "Sc2Rh2Ga3, with Sc2Rh2Ga3 at 2.06 Å beneath it as cut"}, "method": {"name": "r²SCAN on a slab", "program": "dft", "known_error": "In our r²SCAN tests, work functions were 0.2 eV too low on average and up to 0.7 (37 faces of 16 crystals), and five elements' mean surface energies within 21% of measurement; compounds' are untested."}, "notes": ["The surface stress is rough: in our test on one face of a metal, it went from 0.8 to 1.9 N/m with the mesh and the thickness.", "The cut breaks 21.1 Sc–Ga (2.92 to 3.21 Å), 14.1 Rh–Ga (2.54 to 2.65 Å), 7.0 Sc–Rh (2.81 Å), 3.5 Ga–Ga (2.99 Å) and 3.5 Sc–Sc (3.52 Å) bonds per nm², for the two new faces together.", "The slab is bare and stoichiometric. A learned potential (PET-OMat) chose its cut and starting positions, from which r²SCAN relaxed it. A reconstruction may have been missed, and no other thickness was tried."], "structure": {"cell": {"a": 9.286, "b": 4.124, "c": 6.533, "beta": 110.71}, "sites": [["Sc", "4i", 0.3492, 0, 0.2238], ["Rh", "4i", 0.3622, 0, 0.7989], ["Ga", "2a", 0, 0, 0], ["Ga", "4i", 0.1256, 0, 0.4495]], "relaxed_in": "r²SCAN", "starting_structure": "a calculated one from the Alexandria database", "slab": {"atoms": 35, "thickness_A": 10.3, "surface_cell": {"a": 6.53, "b": 9.27, "gamma": 110.5}}}, "values": {"surface_energy_J_per_m2": 1.62, "work_function_eV": 4.26, "tensile_surface_stress_averaged_over_directions_N_per_m": 2.2, "outer_atoms_move_out_from_slab_middle_A": {"Rh": -0.13, "Ga": 0.08, "Sc": -0.16}}, "ground_state": {"method": "r²SCAN", "program": "dft", "energy_above_hull_meV_per_atom": 54, "magnetic_order": "none"}, "run_times": {"this_property": ["The learned potential PET-OMat, first guess at the structure, which DFT may not use (7 atoms): 13 s on 4 vCPUs (AMD EPYC).", "The learned potential PET-OMat, screening and relaxations of candidate slabs, 3 runs (at most 112 atoms): from 25 s (1 face) to 3.5 min (14 faces) on 16 vCPUs, summing to 4.6 min.", "r²SCAN relaxation in a fixed cell, 3 runs (cell with vacuum, 5 steps): from 19 s (21 atoms, 81 k-points) to 39 s (35 atoms, 30 k-points) on 16 vCPUs (AMD EPYC), summing to 90 s.", "r²SCAN single point, 6 runs: from 12 s (7 atoms, 2,156 k-points) to 52 s (35 atoms, 56 k-points, cell with vacuum) on 16 vCPUs, summing to 3.1 min.", "Together these used 2.5 vCPU-hours.", "These runs were for 3 cuts of its faces together."]}}